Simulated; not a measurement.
{"formula": "DyNbO4", "space_group": "I4_1/a", "property": "phonon spectrum", "method": {"name": "harmonic phonons by finite displacements in r²SCAN", "program": "Our DFT code for the forces and phonopy 4.13 for the interpolation, with our own scripts for the force constants and sums", "known_error": "In our tests of r²SCAN, 11 of 136 crystals with a measured structure had an imaginary mode, and in 7 crystals whose lowest mode was at 20i to 73i cm⁻¹, VASP's lay within 9 cm⁻¹ of it."}, "notes": ["The LO–TO splitting is from Born charges and ε∞ found by perturbation theory in our DFT code with r²SCAN.", "The optical frequencies at Γ are without the shift of the longitudinal modes.", "The zone's boundary is listed only where a wave doubles the cell.", "Wavevectors q are in the reciprocal axes of the conventional cell.", "Our tests of these vibrations against measurement had no crystal with a partly filled 4f shell in the core.", "The remaining notes are on the crystal's structure and ground state.", "Dy is calculated as trivalent, with its 4f electrons held in the core, so their moment and levels are left out. Its PAW file is pslibrary's, regenerated with an added f projector that was set by agreement with VASP.", "The gap in r²SCAN is usually too narrow, but the 4f levels that are left out, above all Pr's and Tb's, can really lie inside a wide gap, and make the real one narrower still."], "caution": "Some of these results are doubtful; see the notes after them.", "structure": {"origin_choice": 2, "cell": {"a": 5.191, "c": 10.965}, "sites": [["Dy", "4a", 0, 0.25, 0.125], ["Nb", "4b", 0, 0.25, 0.625], ["O", "16f", 0.1778, 0.0003, 0.2852]], "relaxed_in": "r²SCAN", "starting_structure": "a calculated one from the Materials Project"}, "values": {"has_imaginary_modes": null, "highest_frequency_cm-1": 831, "optical_frequencies_at_gamma_cm-1": [106, 124, 124, 136, 136, 142, 169, 189, 189, 190, 190, 210, 243, 280, 320, 348, 353, 353, 354, 354, 435, 435, 452, 462, 538, 644, 644, 644, 694, 694, 720, 799, 804], "highest_longitudinal_frequency_at_gamma_cm-1": 830, "frequencies_at_zone_boundary_cm-1": {"q = (1/2, 0, 1/2)": [34, 92, 96, 117, 126, 146, 147, 148, 165, 167, 185, 193, 194, 208, 222, 248, 293, 311, 324, 346, 378, 383, 402, 428, 440, 449, 463, 485, 634, 644, 663, 686, 732, 798, 813, 825], "q = (0, 0, 1)": [54, 54, 80, 80, 102, 102, 124, 124, 142, 142, 178, 178, 197, 197, 260, 260, 288, 288, 323, 323, 417, 417, 418, 418, 427, 427, 492, 492, 646, 646, 697, 697, 761, 761, 804, 804], "q = (1/2, 1/2, 0)": [95, 95, 102, 102, 119, 119, 145, 145, 185, 185, 207, 207, 209, 209, 228, 228, 330, 330, 341, 341, 374, 374, 410, 410, 430, 430, 469, 469, 653, 653, 666, 666, 755, 755, 814, 814]}, "dispersion_cm-1": {"(ζ, 0, 0)": {"ζ = 0": [0, 0, 0, 106, 124, 124, 136, 142, 160, 169, 189, 189, 190, 210, 240, 243, 280, 320, 348, 353, 353, 354, 395, 435, 435, 452, 462, 538, 644, 644, 694, 694, 720, 799, 804, 830], "ζ = 1/2*": [27, 78, 107, 120, 121, 139, 151, 153, 160, 161, 186, 194, 198, 208, 230, 247, 270, 315, 327, 360, 374, 393, 406, 422, 439, 441, 463, 484, 640, 641, 661, 689, 730, 794, 819, 821], "ζ = 1": [54, 54, 80, 80, 102, 102, 124, 124, 142, 142, 178, 178, 197, 197, 260, 260, 288, 288, 323, 323, 417, 417, 418, 418, 427, 427, 492, 492, 646, 646, 697, 697, 761, 761, 804, 804]}, "(ζ, ζ, 0)": {"ζ = 0": [0, 0, 0, 106, 124, 124, 136, 142, 160, 169, 189, 189, 190, 210, 240, 243, 280, 320, 348, 353, 353, 354, 395, 435, 435, 452, 462, 538, 644, 644, 694, 694, 720, 799, 804, 830], "ζ = 1/4*": [55, 57, 100, 117, 126, 133, 149, 158, 164, 172, 176, 184, 210, 213, 238, 260, 274, 315, 339, 348, 356, 369, 420, 421, 437, 442, 449, 504, 650, 651, 674, 698, 703, 798, 816, 818], "ζ = 1/2": [95, 95, 102, 102, 119, 119, 145, 145, 185, 185, 207, 207, 209, 209, 228, 228, 330, 330, 341, 341, 374, 374, 410, 410, 430, 430, 469, 469, 653, 653, 666, 666, 755, 755, 814, 814]}, "(0, 0, ζ)": {"ζ = 0": [0, 0, 0, 106, 124, 124, 136, 136, 142, 169, 189, 189, 190, 190, 243, 280, 281, 320, 348, 353, 353, 354, 354, 435, 435, 452, 505, 538, 644, 644, 694, 694, 720, 793, 799, 804], "ζ = 1/2*": [35, 35, 75, 101, 101, 106, 125, 137, 137, 163, 171, 171, 204, 204, 244, 277, 298, 305, 305, 340, 358, 398, 398, 432, 432, 445, 499, 518, 644, 644, 696, 696, 734, 784, 802, 804], "ζ = 1": [54, 54, 80, 80, 102, 102, 124, 124, 142, 142, 178, 178, 197, 197, 260, 260, 288, 288, 323, 323, 417, 417, 418, 418, 427, 427, 492, 492, 646, 646, 697, 697, 761, 761, 804, 804]}}, "density_of_states": {"bin_width_cm-1": 50, "percent_of_modes": [1, 5, 15, 13, 8, 4, 9, 5, 11, 5, 1, 0, 5, 7, 2, 3, 6], "percent_imaginary": 0.1}, "mean_frequency_cm-1": null, "zero_point_energy_meV_per_atom": null, "vibrational_entropy_J_per_K_mol_atoms": null, "isochoric_heat_capacity_J_per_K_mol_atoms": null}, "ground_state": {"method": "r²SCAN", "program": "our DFT code", "energy_above_hull_meV_per_atom": 0, "magnetic_order_without_4f_moments": "none"}, "notes_on_the_results": {"notes": ["The force constants are from frozen waves at 4 distinct wavevectors, on a superlattice that is at least 10 Å across. One more wave was calculated, where the interpolation was imaginary.", "It isn't settled whether any mode is imaginary. The lowest calculated mode is 4i cm⁻¹ at q = (3/8, 1/8, 0). That mode's stiffness is within the calculation's noise of zero. It has 38% of its kinetic energy on Dy, 34% on Nb and 28% on O. O moves furthest.", "The sums over the modes don't count as values, since they need every mode to be real, which is in doubt. With every imaginary mode, which is 0.1% of all, taken as a real one of the same size, the sums over the zone give a mean frequency of 360 cm⁻¹, a zero-point energy of 67.0 meV per atom, and at 298 K an entropy of 20.6 and a heat capacity of 18.9 J/(K·mol of atoms). The lowest gap in the spectrum runs from 538 to 633 cm⁻¹.", "The dispersion's lines are in the reciprocal axes of the conventional cell, and run from Γ up to the wave that doubles the primitive cell. A point with * is interpolated, which is least sure for the lowest branches, and can make a real mode imaginary. At ζ = 0 the longitudinal modes have their shift for that direction. Here the interpolation may well make the lowest modes too soft."]}, "run_times": {"this_property": ["Our DFT code, r²SCAN single point, 12 runs (12 atoms): from 9 s (120 k-points) to 35 s (128 k-points) on 4 vCPUs (AMD EPYC), summing to 5.0 min.", "Our DFT code, r²SCAN single point, 41 runs: from 12 s (24 atoms, 64 k-points) to 1.8 min (96 atoms, 15 k-points) on 16 vCPUs (AMD EPYC), summing to 19 min.", "Our DFT code, r²SCAN DFPT permittivity and Born charges with their ground state (12 atoms, 75 k-points): 2.4 min on 4 vCPUs (Intel Xeon Platinum 8259CL).", "phonopy, phonon spectrum and thermal properties from given force constants (12 atoms): 6 s on 4 vCPUs (AMD EPYC).", "phonopy, phonon density of states from given force constants (12 atoms): 4 s on 4 vCPUs (AMD EPYC).", "phonopy, phonon dispersion from given force constants (12 atoms): 2 s on 4 vCPUs (AMD EPYC).", "Together these used 5.6 vCPU-hours."]}}